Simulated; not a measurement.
{"reaction": "Y(NiPr2)3 → Y(NiPr2)2 + NiPr2", "what": "Loss of NiPr2 from tris(diisopropylamido)yttrium as a radical, in the gas", "ligands": {"NiPr2": "diisopropylamido"}, "about": "Each species is calculated as one uncharged molecule in vacuum, in its lowest form found, whatever its form in a real solid, liquid or vapour. Molecules are chosen to fill series, and some have never been made.", "series": ["Loss of NiPr2 from M(NiPr2)3 as a radical, in the gas", "Loss of X from YX3 as a radical, in the gas", "Loss of NiPr2 from Y(NiPr2)Z2 as a radical, in the gas"], "method": {"program": "The DFT code, in Gaussian basis sets, with all electrons and scalar relativity (X2C).", "structures": "Shapes, conformers and spins were searched with the learned potential OrbMol-v2. The lowest few of each spin were then relaxed in PBE0-D3(BJ), which also gave the harmonic vibrations. That used x2c-TZVPPall on C and H, and the energies' basis on other atoms.", "energies": "Single points on those structures, each with a search for lower electronic states, in x2c-TZVPPall (quadruple zeta from K on) with added diffuse functions, and with no counterpoise correction. Open shells are unrestricted, and so is a singlet where that lowers it. Each species has the spin that is lowest in ωB97M-V, which is the main method. ωB97M(2) is a double hybrid. Its second-order term can fail badly for a partly filled d shell, above all in the first row.", "thermal_terms": "An ideal gas at 1 bar, of rigid rotors with PBE0-D3(BJ)'s unscaled harmonic vibrations. The entropy of modes under about 100 cm⁻¹ is damped by Grimme's formula. Only one conformer counts, so entropies and free energies of floppy molecules are rough. All the methods share these terms, and the spin–orbit shift.", "charges_and_bond_orders": "Intrinsic charges and spin populations come from the DFT code's own form of intrinsic atomic orbitals, and bond orders are Wiberg–Mayer indices in similar orbitals.", "spin_orbit_coupling": "Its shift is that of self-consistent two-component PBE0, in a triple-zeta basis with spin–orbit core potentials on heavy atoms. A light degenerate radical has its first-order lowering instead, and a free F, Cl or Br atom has its hydride's shift plus that lowering (an atom's from the DFT code's built-in PBE atom)."}, "check_against_measurements": "This reaction counts as unchecked, as the check had too few cases like it. On 30 measured transition metals' bond enthalpies (nearly all to F, Cl or methyl, and none of them to Zr or Hf), ωB97M-V is off by a mean of 18 kJ/mol (4.8%), and passes the marks that were set beforehand.", "check_of_the_search": "Of 139 random reactions that were searched again, with 2.5 times the effort and other random starts, 0 of 263 species and 2 of 32 saddles came out over 4 kJ/mol lower. The largest fall in a barrier was 41 kJ/mol (13%). The reaction enthalpies moved by a mean of 0.1 kJ/mol (0.04%). That leaves out 1 whose repeat hadn't ended.", "products_less_reactants": {"enthalpy_at_298_K_kJ_per_mol": {"ωB97M-V": 383.1, "PBE0-D3(BJ)": 359.2, "r²SCAN-D4": 346.3, "ωB97M(2)": 373.7}, "agreement": "The 4 values agree on its sign. They span 37 kJ/mol, or 10% of ωB97M-V's.", "its_parts_kJ_per_mol": {"ωB97M-V electronic energy": 389.2, "spin–orbit shift": 0.0, "PBE0-D3(BJ) zero-point energy": -6.3, "heating to 298 K": 0.2}, "PBE0-D3(BJ)_entropy_at_298_K_J_per_mol_K": 215, "ωB97M-V_Gibbs_energy_at_1_bar_kJ_per_mol": {"298 K": 319, "500 K": 273, "700 K": 229}, "D3(BJ)_dispersion's_part_of_PBE0's_value_kJ_per_mol": 40.8}, "the_broken_bond_in_PBE0-D3(BJ)": {"ligand": "NiPr2", "distances_Å": {"Y–N": 2.19}, "bond_order": 0.79, "relaxed_force_constant_N_per_m": 192, "ligand's_intrinsic_charge_e": -0.41, "ligand's_Bader_charge_e": -0.71, "electronic_energy_to_part_the_unrelaxed_fragments_kJ_per_mol": 384, "their_relaxation_afterwards_kJ_per_mol": {"the rest": -8, "the ligand": -12}}, "ceilings_on_the_rate": {"method": "A rough ceiling, as no path was searched: the equilibrium constant, times the rate at which the two products would rejoin if every collision of hard spheres 5 Å across did so, and at most kT/h. A barrier to rejoining, a change of spin or the need to line up makes the real rate lower, perhaps by powers of ten. It's the forward rate alone, in the high-pressure limit, so a small molecule at a reactor's pressure can be far slower, and a surface far faster. The rates aren't checked against measurements, and an error of 10 kJ/mol changes one 8-fold at 300 °C. The methods share their entropies, whose error can be tenfold too, and isn't in the spread.", "200 °C": {"log10_of_the_rate_per_s": {"ωB97M-V": -21.2, "PBE0-D3(BJ)": -18.6, "r²SCAN-D4": -17.1, "ωB97M(2)": -20.2}, "spread_across_methods_in_powers_of_ten": 4.1, "in_ωB97M-V": {"set_by": "the products' parting", "ΔH_kJ_per_mol": 381, "log10_of_the_prefactor_of_exp(−ΔH/RT)_per_s": 20.8}}, "300 °C": {"log10_of_the_rate_per_s": {"ωB97M-V": -13.8, "PBE0-D3(BJ)": -11.6, "r²SCAN-D4": -10.5, "ωB97M(2)": -13.0}, "spread_across_methods_in_powers_of_ten": 3.4, "in_ωB97M-V": {"set_by": "the products' parting", "ΔH_kJ_per_mol": 380, "log10_of_the_prefactor_of_exp(−ΔH/RT)_per_s": 20.8}}, "400 °C": {"log10_of_the_rate_per_s": {"ωB97M-V": -8.6, "PBE0-D3(BJ)": -6.8, "r²SCAN-D4": -5.8, "ωB97M(2)": -7.9}, "spread_across_methods_in_powers_of_ten": 2.9, "in_ωB97M-V": {"set_by": "the products' parting", "ΔH_kJ_per_mol": 378, "log10_of_the_prefactor_of_exp(−ΔH/RT)_per_s": 20.7}}}, "species": [{"species": "Y(NiPr2)3", "name": "tris(diisopropylamido)yttrium", "formula": "C18H42N3Y", "spin": "singlet", "starts_relaxed": {"by the learned potential": 72, "by DFT, until clearly higher": 2}, "in_PBE0-D3(BJ)": {"bonds_to_the_centre": [{"ligand": "NiPr2", "count": 3, "distances_Å": {"Y–N": 2.187}, "bond_order": 0.8, "relaxed_force_constant_N_per_m": 195, "ligand's_intrinsic_charge_e": -0.4}], "angles_degrees": {"N–Y–N": [116, 117, 118]}, "centre's_charge_e": {"intrinsic": 1.2, "Bader": 2.11}, "dipole_moment_D": 2.58, "highest_filled_level_eV": -5.04, "orbital_gap_eV": 4.6, "zero_point_energy_kJ_per_mol": 1523.3, "entropy_at_298_K_J_per_mol_K": 795, "strongest_harmonic_infrared_bands_[cm⁻¹,km/mol]": [[1210, 232], [1220, 160], [3037, 232], [3107, 197], [3119, 253]], "atoms_Å": "Y 0.000 0.000 0.000; C -0.234 2.637 -2.219; C 0.952 2.895 -1.305; C 2.252 2.786 -2.101; N 0.904 1.983 -0.183; C 1.715 2.379 0.949; C 1.147 3.564 1.728; C 1.878 1.188 1.891; H -1.176 2.788 -1.685; H -0.225 3.299 -3.088; H -0.205 1.606 -2.591; H 0.871 3.936 -0.953; H 3.127 2.914 -1.462; H 2.304 3.544 -2.888; H 2.317 1.801 -2.574; H 2.730 2.658 0.620; H 1.000 4.428 1.079; H 0.179 3.301 2.160; H 1.817 3.867 2.537; H 2.491 1.436 2.759; H 0.907 0.864 2.296; H 2.380 0.347 1.391; C -2.814 -2.417 1.726; C -1.609 -1.560 2.113; C -0.329 -2.310 1.752; N -1.590 -0.257 1.484; C -2.574 0.673 1.991; C -2.730 1.827 1.012; C -2.229 1.209 3.380; H -2.824 -3.361 2.276; H -2.787 -2.640 0.656; H -3.750 -1.900 1.938; H -1.614 -1.462 3.212; H -0.282 -3.290 2.228; H 0.565 -1.762 2.084; H -0.277 -2.505 0.669; H -3.558 0.182 2.069; H -3.448 2.566 1.374; H -3.077 1.466 0.041; H -1.773 2.339 0.869; H -1.303 1.789 3.338; H -2.087 0.401 4.100; H -3.020 1.858 3.764; C -1.102 -1.133 -4.141; C -1.298 -1.478 -2.666; C -2.505 -0.729 -2.125; N -0.149 -1.171 -1.844; C 1.102 -1.762 -2.267; C 2.197 -1.361 -1.281; C 1.062 -3.284 -2.375; H -0.292 -1.707 -4.594; H -0.865 -0.071 -4.252; H -2.011 -1.342 -4.709; H -1.539 -2.554 -2.615; H -2.365 0.352 -2.240; H -2.664 -0.944 -1.065; H -3.416 -0.999 -2.663; H 1.416 -1.372 -3.250; H 2.012 -1.801 -0.287; H 3.173 -1.737 -1.586; H 2.299 -0.269 -1.199; H 2.037 -3.682 -2.669; H 0.333 -3.614 -3.115; H 0.784 -3.725 -1.413"}}, {"species": "Y(NiPr2)2", "name": "bis(diisopropylamido)yttrium", "formula": "C12H28N2Y", "spin": "doublet", "⟨S²⟩_in_ωB97M-V": 0.75, "starts_relaxed": {"by the learned potential": 48, "by DFT, until clearly higher": 2}, "in_PBE0-D3(BJ)": {"bonds_to_the_centre": [{"ligand": "NiPr2", "count": 2, "distances_Å": {"Y–N": 2.154}, "bond_order": 0.9, "relaxed_force_constant_N_per_m": 212, "ligand's_intrinsic_charge_e": -0.38}], "angles_degrees": {"N–Y–N": [116]}, "centre's_charge_e": {"intrinsic": 0.76, "Bader": 1.48}, "centre's_intrinsic_spin_population": 0.94, "dipole_moment_D": 0.16, "highest_filled_level_eV": -3.42, "orbital_gap_eV": 2.19, "zero_point_energy_kJ_per_mol": 1014.4, "entropy_at_298_K_J_per_mol_K": 620, "strongest_harmonic_infrared_bands_[cm⁻¹,km/mol]": [[1210, 148], [1221, 165], [1498, 127], [2934, 132], [3122, 294]], "atoms_Å": "Y 0.000 0.000 0.000; C -2.253 -2.270 -0.844; C -3.032 -1.177 -0.129; C -4.222 -0.759 -0.988; N -2.144 -0.077 0.194; C -2.774 1.065 0.826; C -1.722 2.144 1.038; C -3.449 0.737 2.154; H -2.889 -3.132 -1.050; H -1.874 -1.900 -1.804; H -1.401 -2.615 -0.252; H -3.437 -1.626 0.793; H -3.870 -0.286 -1.909; H -4.876 -0.053 -0.474; H -4.824 -1.630 -1.255; H -3.539 1.501 0.165; H -2.146 3.041 1.492; H -1.257 2.458 0.093; H -0.929 1.809 1.729; H -3.893 1.632 2.597; H -4.245 0.001 2.029; H -2.720 0.326 2.859; C 1.769 -3.603 -0.990; C 2.078 -2.255 -0.344; C 2.277 -1.203 -1.426; N 1.049 -1.794 0.566; C 0.780 -2.666 1.693; C 2.025 -2.991 2.513; C -0.266 -2.029 2.594; H 0.830 -3.550 -1.547; H 2.565 -3.897 -1.678; H 1.671 -4.392 -0.243; H 3.043 -2.352 0.177; H 3.060 -1.486 -2.130; H 1.366 -1.069 -2.036; H 2.566 -0.230 -1.006; H 0.360 -3.625 1.344; H 2.766 -3.548 1.938; H 2.492 -2.067 2.865; H 1.761 -3.597 3.382; H 0.119 -1.097 3.023; H -0.525 -2.692 3.422; H -1.186 -1.800 2.050"}}, {"species": "NiPr2", "name": "diisopropylaminyl radical", "formula": "C6H14N", "smiles": "CC(C)[N]C(C)C", "spin": "doublet", "⟨S²⟩_in_ωB97M-V": 0.754}], "run_times": ["search over shapes, conformers and spins, with the learned potential OrbMol-v2, 3 runs (21 to 64 atoms): 61 to 1,759 s each on 4 vCPUs (AMD EPYC).", "PBE0-D3(BJ) relaxations and vibrations, in the DFT code (64 atoms): 1,431 s on 32 vCPUs (AMD EPYC).", "single points in four functionals, with PBE0's charges and bond orders, in the DFT code (64 atoms): 565 s on 32 vCPUs (Intel Xeon).", "PBE0-D3(BJ) relaxations and vibrations, in the DFT code (43 atoms): 1,923 s on 16 vCPUs (AMD EPYC).", "single points in four functionals, with PBE0's charges and bond orders, in the DFT code (43 atoms): 885 s on 16 vCPUs (AMD EPYC).", "PBE0-D3(BJ) relaxations and vibrations, in the DFT code (21 atoms): 71 s on 8 vCPUs (AMD EPYC).", "single points in four functionals, with PBE0's charges and bond orders, in the DFT code (21 atoms): 65 s on 8 vCPUs (AMD EPYC).", "PBE0 single points without and with spin–orbit coupling, in the DFT code (64 atoms): 69 s on 32 vCPUs (AMD EPYC).", "PBE0 single points without and with spin–orbit coupling, in the DFT code (43 atoms): 429 s on 16 vCPUs (AMD EPYC).", "PBE0 single points without and with spin–orbit coupling, in the DFT code (21 atoms): 93 s on 8 vCPUs (AMD EPYC).", "PBE0-D3(BJ) single points of the two unrelaxed fragments, in the DFT code (43 atoms): 53 s on 16 vCPUs (AMD EPYC)."]}